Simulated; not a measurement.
{"formula": "C10H9ClO3", "space_group": "P-1", "property": "effective masses", "method": {"name": "r²SCAN+rVV10 without spin–orbit coupling or phonons, as the bare bands' conductivity masses, averaged over each edge's carriers at 300 K", "program": "The DFT code and BoltzTraP2 26.3.1"}, "notes": ["A carrier's mass is the harmonic mean over directions.", "The distance to the next band is the least at one k-point, among the states within 0.1 eV of the edge.", "Coordinates of k are in the reciprocal axes of the conventional cell.", "The remaining notes are on the crystal's structure and ground state.", "In a crystal of molecules, the gap in r²SCAN+rVV10 was typically 35 to 45% narrower than by G₀W₀ in our tests."], "values": {"electron_mass_mₑ": 4.7, "electron_masses_by_direction_mₑ": {"at 19° from a": 2.1, "at 8° from [11−1]": 8.5, "at 27° from the normal to the ac plane": 28}, "electron_density_of_states_mass_mₑ": 5.5, "effective_density_of_conduction_states_at_300_K_per_cm3": 3.2e+20, "conduction_bottom_at": "zone-boundary point k = (0.5, −0.5, 0)", "distance_to_the_next_conduction_band_eV": 0.12, "hole_mass_mₑ": 5.7, "hole_masses_by_direction_mₑ": {"at 13° from [1−1−1]": 2.6, "at 27° from [101]": 8.3, "at 21° from [110]": 32}, "hole_density_of_states_mass_mₑ": 7.5, "effective_density_of_valence_states_at_300_K_per_cm3": 5.2e+20, "valence_top_at": "near k = (−0.5, 0.29, 0.23)", "distance_to_the_next_valence_band_eV": 0.0}, "structure": {"cell": {"a": 4.951, "b": 7.838, "c": 11.799, "alpha": 99.82, "beta": 88.74, "gamma": 101.4}, "sites": [["C", "2i", 0.0073, 0.0586, 0.3263], ["C", "2i", 0.0563, 0.7789, 0.6665], ["C", "2i", 0.1357, 0.1051, 0.748], ["C", "2i", 0.2193, 0.0391, 0.4047], ["C", "2i", 0.2462, 0.7205, 0.7346], ["C", "2i", 0.3231, 0.7975, 0.8487], ["C", "2i", 0.3515, 0.5696, 0.6848], ["C", "2i", 0.3889, 0.4132, 0.1421], ["C", "2i", 0.4624, 0.4936, 0.2542], ["C", "2i", 0.5016, 0.7312, 0.91], ["H", "2i", 0.0439, 0.3213, 0.4027], ["H", "2i", 0.1603, 0.217, 0.7032], ["H", "2i", 0.2301, 0.9051, 0.8911], ["H", "2i", 0.2448, 0.4636, 0.095], ["H", "2i", 0.3349, 0.0928, 0.779], ["H", "2i", 0.3334, 0.3856, 0.5502], ["H", "2i", 0.374, 0.6048, 0.2946], ["H", "2i", 0.4182, 0.8718, 0.4485], ["H", "2i", 0.4428, 0.2089, 0.002], ["O", "2i", 0.2697, 0.8785, 0.3924], ["O", "2i", 0.2669, 0.4947, 0.5769], ["O", "2i", 0.3452, 0.1607, 0.4782], ["Cl", "2i", 0.0591, 0.829, 0.1244]], "relaxed_in": "r²SCAN+rVV10", "starting_structure": "a measured one from the Crystallography Open Database"}, "ground_state": {"method": "r²SCAN+rVV10", "program": "dft", "energy_above_hull_meV_per_atom": 209, "magnetic_order": "none"}, "notes_on_the_results": {"notes": ["The valence band comes within 0.02 eV of its top at the zone-boundary point k = (0.5, −0.5, 0) too.", "The remaining notes are on the crystal's structure and ground state.", "Its volume ends 5% smaller than in the measured structure from which it began. The calculation leaves out thermal and zero-point expansion."], "on_the_method": {"known_error": "We have no test on crystals of molecules or on bands as narrow as its electrons' and holes', whose masses depend strongly on the functional, and whose real carriers often hop as small polarons."}}, "run_times": {"this_property": ["r²SCAN+rVV10 single point with band energies, 6 runs (46 atoms, 24 k-points): from 5 s (bands at 1 k-point) to 29 s (bands at 320 k-points) on 16 vCPUs (AMD EPYC), summing to 2.0 min.", "BoltzTraP2, band interpolation and Boltzmann transport (46 atoms, 4 bands, 573 irreducible k-points): 6 s on 4 vCPUs (AMD EPYC).", "Together these used 32 vCPU-minutes."]}}